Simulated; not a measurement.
{"series": "Ru(C2H5)Cp(CO)2* + H* → Ru(C2H5)(CO)2* + CpH* (CpH is cyclopentadiene, C5H6) (Cp is cyclopentadienyl, C5H5) on Ru(0001)", "what_changes": "the layer that covers the face", "about": "These values are gathered from the members' own records, and the series may have further members that aren't given here. A pair of members is compared in the methods that have both. The methods disagree on it if two put it in opposite orders, each by more than any stated margin, and it's otherwise too close to tell if one is within that margin. Signs are counted likewise. A percentage is null where the mean size is within the margin. Agreement between methods doesn't show that they're right.", "quantities": [{"quantity": "the top above the reactants, in eV", "methods_and_checks": ["Plane-wave PAW DFT. rev-vdW-DF2 made the structures and vibrations, from starts that learned potentials proposed, and r²SCAN+rVV10, optB88-vdW and RPBE are single points on those structures. optB88-vdW is close kin to rev-vdW-DF2, so their agreement shows little. RPBE has no dispersion, so it binds large fragments too weakly, to the slab and to each other. A star marks what is adsorbed. Energies are electronic, with no zero-point energy unless they say so. PET-MAD ran with D3 dispersion. A covered cell keeps its whole layer, and no barrier to getting through that is counted. Against 15 barriers of small molecules on Ru, Rh, Ir and NiAl, derived from measurements (three are those of functionals that match molecular beams, one of them RPBE), the mean absolute error was 0.41 eV (46% of the mean size) in rev-vdW-DF2, 0.50 (55%) in r²SCAN+rVV10, 0.35 (39%) in optB88-vdW and 0.16 (18%) in RPBE. On average rev-vdW-DF2 put the 7 from the gas 0.56 eV (77%) too low, the 5 splittings on the surface 0.29 eV (31%) too low and the 3 recombinations 0.28 eV (22%) too high. In rev-vdW-DF2, 29 differences between them of over 0.2 eV (0.87 on average) were 58% off, and 86% had the right sign. So rev-vdW-DF2 missed our pass mark (0.2 eV and 25%, with differences under 50% off and 85% right in sign). RPBE met it. Trends between faces are barely tested. No measured case had a halogen, a precursor or a large ligand, or was on Mo or a silicide. That check is of clean faces. Among spectators only two values were checked, water's binding among O on Ru and CO's barrier to burning among O on Rh (with 0.44 of a layer, against the measured 0.5), and the mean absolute error was 0.18 eV (20% of the mean size) in rev-vdW-DF2, 0.33 (37%) in r²SCAN+rVV10, 0.18 (21%) in optB88-vdW and 0.27 (30%) in RPBE. These are too few for a pass."], "members": [{"member": "none", "note": "On the lowest proposed path DFT couldn't converge this step's saddle, so the barrier is only an estimate, which may be too high or too low.", "rev-vdW-DF2": 1.07, "r²SCAN+rVV10": 1.08, "optB88-vdW": 1.14, "RPBE": 1.33}, {"member": "H*, 12 in the cell, or 7.5 a nm²", "note": "The reactants are still whole on both sides of this saddle, so it only changes how they're bound. Its own record lists doubts.", "rev-vdW-DF2": 1.6, "r²SCAN+rVV10": 1.67, "optB88-vdW": 1.6, "RPBE": 1.72}, {"member": "H*, 16 in the cell, or 10.1 a nm²", "note": "On the lowest proposed path DFT couldn't converge this step's saddle, so the barrier is only an estimate, which may be too high or too low. Its own record lists doubts. ", "r²SCAN+rVV10": 2.37, "optB88-vdW": 2.05, "RPBE": 1.56}]}]}